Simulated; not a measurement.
{"fragment": "Rh(CH3NC(CH3)NCH2)(CO)2", "formula": "RhC6H8N2O2", "face": "RhAl(110)", "about": "Part of a network of reactions for the thermal atomic layer deposition of RhAl on itself. The slab was cut from the crystal at rev-vdW-DF2's lattice (a = 2.990 Å), and is 6.4 Å thick, with its lowest 50% of atoms held and Al and Rh outermost. In rev-vdW-DF2 it had the lowest surface energy of 8 endings of 5 low-index faces that aren't polar, each in its smallest cell, at chemical potentials midway between those of the film's equilibria with its two neighbouring solids. In rev-vdW-DF2's tests of this slab with Cl, CO and an adatom, a finer k-mesh than the energies' moved an energy of adsorption by up to 0.04 eV (2.3%), a wider cell (where the site was the same) by 0.009 eV (0.5%), and more held layers by 0.06 eV (3.7%), where the percentages are of those energies' mean size.", "method": "Plane-wave PAW DFT. rev-vdW-DF2 made the structures and vibrations, from starts that learned potentials proposed, and r²SCAN+rVV10, optB88-vdW and RPBE are single points on those structures. optB88-vdW is close kin to rev-vdW-DF2, so their agreement shows little, and RPBE has no dispersion, so it binds large fragments too weakly. A star marks what is adsorbed. Each fragment is alone in its cell on a clean face, where a film that grows is crowded and rough. Energies are electronic, with no zero-point energy unless they say so. The slab is Al56Rh56, with its lowest 56 atoms held, in a cell of 1.77 nm² by 25 Å, with a dipole correction. Its k-mesh is 2×2 shifted for structures and 2×2 shifted for energies, which are extrapolated from a Gaussian smearing of 0.2 eV. Each energy had a search for lower electronic states. rev-vdW-DF2's also tested for a magnet, and the other methods have spin only where it found one. Free molecules and solids were relaxed in rev-vdW-DF2 too, in cells and meshes of their own, and each method has one cutoff for them and the slab. Atoms count as bonded within 1.22 times the sum of their covalent radii plus 0.1 Å, and hollows of different stacking aren't told apart. Wavenumbers are with the slab held still, so by the reduced mass the stretch of a bond to one of its atoms is too low, by up to about half where that atom is much the lighter.", "search": "The learned potential PET-MAD relaxed 112 starts, which were made by docking it at random sites. It then tried 96 changes to the lowest. Another learned potential relaxed 144 more starts. DFT relaxed 4 of the proposed structures.", "known_errors": ["Against 9 binding energies of H, O and small molecules on Ru, Rh and Ir, derived from measurements, the mean absolute error was 0.33 eV (29% of the mean size) in rev-vdW-DF2, 0.49 (43%) in r²SCAN+rVV10, 0.33 (29%) in optB88-vdW and 0.29 (25%) in RPBE. In rev-vdW-DF2, all of them were too strong. RPBE's error is mostly that of NH₃ and two alkanes, which it binds too weakly or not at all. In rev-vdW-DF2, 7 differences between them of over 0.2 eV (0.61 on average) were 25% off, and 100% had the right sign. So rev-vdW-DF2 missed our pass mark (0.2 eV and 25%, with differences under 50% off and 85% right in sign). Trends between faces are barely tested. No measured case had a halogen, a precursor or a large ligand, or was on Mo or a compound.", "In all 26 whole reactions that were checked against tabulated enthalpies (of metal halides, carbonyls and RuO₄), all four methods put the way from the gaseous precursor to the film too far uphill, by a mean 1.6 to 1.9 eV a molecule (47% to 57% of the mean size). Their spread doesn't show this error, and how it's shared among the steps is unknown.", "A random 75 early fragments were searched again, about three times as hard and from another seed. In rev-vdW-DF2 that found a state over 0.1 eV lower (3% of a mean formation energy) in 6 of them, by at most 0.8 eV. The larger ones among them had had about 50 to 65 starts on PET-MAD, where later ones have 112."], "first_starts_that_became_something_else_on_PET-MAD": {"Rh(CH3NC(CH3)NCH2)(CO)* + CO*": 4, "Rh(CO)2* + CH3NC(CH3)NCH2*": 3}, "formation_energy_eV": {"reaction": "Rh(solid) + 6 CH4(g) + 2 NH3(g) + 2 H2O(g) → Rh(CH3NC(CH3)NCH2)(CO)2* + 13 H2(g)", "rev-vdW-DF2": 6.46, "r²SCAN+rVV10": 7.32, "optB88-vdW": 6.19, "RPBE": 9.17, "range": "2.98 eV, 41% of their mean size (1.13 eV without RPBE)", "signs": "agree"}, "in_rev-vdW-DF2": {"bonded": "Rh to 2 Al and 2 Rh; C to 1 Rh (×3); N to 1 Al and 1 Rh", "bonds_to_the_slab_Å": {"Rh1–Al(s)": [2.3, 2.56], "Rh1–Rh(s)": [2.79, 2.79], "C2–Rh(s)": [2.14], "N5–Al(s)": [2.0], "N5–Rh(s)": [2.35], "C16–Rh(s)": [2.01], "C18–Rh(s)": [2.06]}, "own_bonds_Å": {"C2–N5": 1.49, "N5–C6": 1.41, "C6–C7": 1.51, "Rh1–N11": 2.18, "C6–N11": 1.3, "N11–C12": 1.47, "Rh1–C16": 2.07, "C16–O17": 1.18, "Rh1–C18": 2.02, "C18–O19": 1.18}, "bader_charge_e": -1.76, "bader_charges_e": {"Rh1": -0.41, "C2": 0.11, "N5": -1.25, "C6": 0.98, "C7": 0.02, "N11": -1.09, "C12": 0.33, "C16": 0.81, "O17": -1.1, "C18": 0.8, "O19": -1.11}, "work_function_eV": {"clean": 5.02, "with_it": 4.53}, "d_band_centre_of_the_bonded_atoms_when_clean_eV": -1.62, "largest_move_of_a_slab_atom_Å": 0.28, "wavenumbers_cm-1": "42 48 51 80 102 113 134 146 161 171 189 201 217 237 243 259 330 353 363 393 403 409 436 451 477 559 566 637 703 801 911 984 1002 1056 1069 1108 1114 1133 1214 1347 1383 1407 1415 1428 1445 1466 1550 1803 1827 2918 2930 2962 2971 2999 3012 3018 3090", "poses_and_their_eV_above_it_on_the_structures_mesh": [["Rh to 2 Al and 2 Rh; C to 1 Rh (×3); N to 1 Al and 1 Rh", 0.0], ["Rh to 1 Al and 2 Rh; C to 1 Rh (×3); N to 1 Al and 1 Rh", 0.17]], "structure_Å": "Rh1 0.00 0.00 1.68; C2 3.01 4.17 1.86; H3 2.38 4.89 2.41; H4 3.98 4.10 2.37; N5 2.34 2.86 1.73; C6 2.03 2.20 2.94; C7 2.79 2.70 4.14; H8 3.87 2.75 3.91; H9 2.47 3.72 4.41; H10 2.67 2.06 5.02; N11 1.19 1.21 3.05; C12 0.93 0.64 4.38; H13 0.08 -0.05 4.31; H14 0.66 1.41 5.11; H15 1.79 0.06 4.75; C16 -1.51 1.38 1.98; O17 -2.03 1.71 2.98; C18 1.02 -1.72 2.00; O19 1.35 -2.31 2.96; Al(s) 1.02 0.71 -0.25; Al(s) -1.55 -1.12 -0.02; Rh(s) -1.57 1.55 -0.02; Rh(s) 0.96 -1.98 -0.04; Rh(s) 3.29 4.97 -0.11; Al(s) 3.41 2.30 0.14; Rh(s) 0.93 3.33 -0.10"}, "doubts": ["Some of these results are doubtful; see the notes after them."], "notes_on_the_results": {"doubts": ["In DFT 1 of its 4 starts didn't stay whole, and the lowest of those became Rh(CO)2* + CH3NC(CH3)NCH2*, so this minimum may be a high and short-lived one, whose energy is no guide to how strongly the face binds it."]}, "run_times": ["a search for a fragment's poses with the learned potential PET-MAD (131 atoms): 1,129 s on 16 vCPUs (AMD EPYC).", "relaxations with a learned potential, and not DFT (131 atoms): 57 s on one shared H100.", "rev-vdW-DF2 relaxation of a slab, 5 runs (112 to 131 atoms): 67 to 1,290 s each on 16 vCPUs (AMD EPYC, Intel Xeon).", "rev-vdW-DF2 single point on a slab, with a search for lower electronic states, 3 runs (112 to 131 atoms): 44 to 496 s each on 16 vCPUs (AMD EPYC).", "r²SCAN+rVV10 single point on a slab, with a search for lower electronic states, 2 runs (112 to 131 atoms): 158 to 207 s each on 16 vCPUs (AMD EPYC).", "optB88-vdW single point on a slab, with a search for lower electronic states, 2 runs (112 to 131 atoms): 50 to 58 s each on 16 vCPUs (AMD EPYC).", "RPBE single point on a slab, with a search for lower electronic states, 2 runs (112 to 131 atoms): 42 to 45 s each on 16 vCPUs (AMD EPYC).", "rev-vdW-DF2 force constants of an adsorbate by finite differences in the DFT code, 4 runs (131 atoms): 685 to 2,405 s each on 16 vCPUs (AMD EPYC, Intel Xeon)."]}